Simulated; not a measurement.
{"formula": "Zr2Ru3Sb2", "space_group": "R3m", "property": "infrared spectrum", "method": {"name": "r²SCAN, from the harmonic vibrations at Γ and the Born charges", "program": "dft", "known_error": "In our tests of r²SCAN on 200 measured infrared and Raman lines of 41 crystals, half of the frequencies were within 1.6% and nine in ten within 7%, soft ones worst, but no intensity was compared with a measurement."}, "notes": ["By symmetry, the optical modes are 6A1 + 6E, seen in both Raman and infrared spectra.", "Only a few kinds of bond are examined in naming a mode's motion, so it may also stretch others.", "The lines are at their harmonic, transverse frequencies. Stability away from Γ wasn't calculated. Intensities are areas, averaged over directions and for a mole of the formula as it's written. A relative one has the largest as 100. Brackets give the direction of the field that is absorbed. Only the main shares of the kinetic energy are given.", "The values leave out spin–orbit coupling."], "caution": "The crystal's structure or ground state is in some doubt; see the notes after the results.", "structure": {"cell": {"a": 4.504, "c": 21.958}, "sites": [["Zr", "3a", 0, 0, 0], ["Zr", "3a", 0, 0, 0.4922], ["Ru", "3a", 0, 0, 0.1245], ["Ru", "3a", 0, 0, 0.6185], ["Ru", "3a", 0, 0, 0.8729], ["Sb", "3a", 0, 0, 0.2511], ["Sb", "3a", 0, 0, 0.7433]], "relaxed_in": "r²SCAN", "starting_structure": "a calculated one from the Open Quantum Materials Database"}, "values": {"infrared_active_lines": 12, "strongest_line_cm-1": 202, "its_intensity_km_per_mol": 2243, "total_intensity_km_per_mol": 5850, "highest_polar_longitudinal_frequency_cm-1": 271, "lines": [{"frequency_cm-1": 122, "symmetry": "E (⊥ c)", "relative_intensity": 0, "raman_active": true, "kinetic_energy": "Sb 46%, Ru 42%"}, {"frequency_cm-1": 143, "symmetry": "E (⊥ c)", "relative_intensity": 24, "raman_active": true, "kinetic_energy": "Sb 37%, Zr 32%, Ru 31%"}, {"frequency_cm-1": 163, "symmetry": "A1 (∥ c)", "relative_intensity": 2, "raman_active": true, "kinetic_energy": "Sb 88%"}, {"frequency_cm-1": 176, "symmetry": "A1 (∥ c)", "relative_intensity": 28, "raman_active": true, "kinetic_energy": "Sb 54%, Ru 46%", "motion": "stretches Ru–Sb"}, {"frequency_cm-1": 182, "symmetry": "E (⊥ c)", "relative_intensity": 6, "raman_active": true, "kinetic_energy": "Zr 43%, Sb 34%, Ru 23%"}, {"frequency_cm-1": 188, "symmetry": "A1 (∥ c)", "relative_intensity": 0, "raman_active": true, "kinetic_energy": "Ru 57%, Zr 26%, Sb 17%"}, {"frequency_cm-1": 200, "symmetry": "E (⊥ c)", "relative_intensity": 7, "raman_active": true, "kinetic_energy": "Ru 80%, Zr 16%"}, {"frequency_cm-1": 202, "symmetry": "E (⊥ c)", "relative_intensity": 100, "raman_active": true, "kinetic_energy": "Ru 51%, Sb 42%", "motion": "stretches Ru–Sb"}, {"frequency_cm-1": 206, "symmetry": "A1 (∥ c)", "relative_intensity": 27, "raman_active": true, "kinetic_energy": "Zr 66%, Ru 33%"}, {"frequency_cm-1": 215, "symmetry": "E (⊥ c)", "relative_intensity": 41, "raman_active": true, "kinetic_energy": "Zr 66%, Ru 30%"}, {"frequency_cm-1": 215, "symmetry": "A1 (∥ c)", "relative_intensity": 11, "raman_active": true, "kinetic_energy": "Ru 64%, Zr 31%"}, {"frequency_cm-1": 222, "symmetry": "A1 (∥ c)", "relative_intensity": 12, "raman_active": true, "kinetic_energy": "Ru 55%, Zr 44%"}]}, "ground_state": {"method": "r²SCAN", "program": "dft", "energy_above_hull_meV_per_atom": 0, "magnetic_order": "none"}, "notes_on_the_results": {"notes": ["The Born charges, as means over directions and each element's atoms, are 4.72 for Zr, −6.06 for Ru and 4.37 for Sb. A line's dipole needn't follow from the mean Born charges, since their principal values run from 3.51 to 5.85 for Zr, from −7.56 to −3.46 for Ru and from 3.28 to 5.75 for Sb.", "The remaining notes are on the crystal's structure and ground state.", "Without spin–orbit coupling, a narrow gap in r²SCAN of a compound of Sb, Te, Hg or Tl can be too wide as well as too narrow."]}, "run_times": {"this_property": ["r²SCAN DFPT Γ-point phonons, permittivity and Born charges with their ground state (7 atoms, 196 k-points, further k-points of its own for the field's response): 42 s on 16 vCPUs (AMD EPYC)."]}}